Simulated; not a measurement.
{"formula": "Li2CeTeO6", "space_group": "R-3", "property": "refractive index and optical absorption", "method": {"name": "r²SCAN by independent particles, moved to HSE06's gap, without excitons, local fields, phonons or spin–orbit coupling", "program": "dft", "known_error": "In our tests on 54 crystals with direct gaps over 1.2 eV, it missed the refractive index measured below the gap by 3% on average, while Abbe numbers were about a quarter too high, and absorption near the edge was often only half the measured."}, "notes": ["If p, d or f levels of Te form a band edge, spin–orbit coupling mixes them, which can brighten a weak or forbidden transition, though not one that parity forbids. r²SCAN misplaces the f levels of Ce, so the transitions from or to them are unreliable.", "The onsets share the error of HSE06's gap. In our three tests on gaps that end in an empty f level, HSE06 without spin–orbit coupling lay 0 to 1.1 eV above the measured optical gap.", "Coordinates of k are in the reciprocal axes of the conventional cell.", "The remaining notes are on the crystal's structure and ground state.", "The gap in r²SCAN is typically 20 to 30% too narrow, by our tests."], "caution": "Some of these results are doubtful; see the notes after them.", "structure": {"cell": {"a": 5.179, "c": 15.318}, "sites": [["Li", "6c", 0, 0, 0.2015], ["Ce", "3a", 0, 0, 0], ["Te", "3b", 0, 0, 0.5], ["O", "18f", 0.0165, 0.3717, 0.238]], "relaxed_in": "r²SCAN", "starting_structure": "a calculated one from the Alexandria database"}, "values": {"refractive_index_at_long_wavelengths": 1.98, "electronic_permittivity": 3.93, "refractive_index_at_589_nm": 2.05, "refractive_index_at_589_nm_by_polarisation": {"across c": 2.0, "along c": 2.13}, "birefringence_at_long_wavelengths": 0.108, "birefringence_at_589_nm": 0.126, "abbe_number": 20, "onset_of_direct_absorption_at_1_per_μm_eV": 3.75, "onset_above_band_gap_eV": 0.15, "onset_of_direct_absorption_at_10_per_μm_eV": 4.02, "direct_absorption_at_589_nm_per_μm": 0, "efficiency_of_an_ideal_solar_cell_0.5_μm_thick_by_direct_absorption_percent": 0.4}, "ground_state": {"method": "r²SCAN", "program": "dft", "energy_above_hull_meV_per_atom": 30, "magnetic_order": "none"}, "notes_on_the_results": {"notes": ["Every transition is moved up by 1.56 eV, which makes the least direct gap 3.64 eV, as in HSE06. The band gap in HSE06 is 3.60 eV, and without phonons nothing is absorbed between the two.", "The transition across r²SCAN's least direct gap, at the zone-boundary point k = (0.5, 0, 0.5), is forbidden or nearly so: its Kane energy 2|p|²/m is under 0.01 eV. No transition at that point up to 3.0 eV higher has a mean Kane energy of 1 eV.", "The polarisations' onsets lie close together: their spread, from where one reaches 1 per μm to where all do, is 0.03 eV.", "Up to 11 eV, the mean ε₂, smoothed by 0.1 eV, has peaks of 3.2 at 4.5 eV and 2.7 at 6.0 eV.", "Spin–orbit coupling, which is left out, narrows the least direct gap by 0.07 eV, and may move the onsets by as much."]}, "run_times": {"this_property": ["HSE06 single point with band energies (10 atoms, 98 k-points, bands at 4 k-points): 37 s on 16 vCPUs (Intel Xeon).", "r²SCAN single point with independent-particle optics (10 atoms, 196 k-points, 75 bands, k·p interpolation between the k-points): 38 s on 4 vCPUs (Intel Xeon).", "r²SCAN single point with independent-particle optics (10 atoms, 196 k-points, 1 k-point for the optics, 27 empty bands): 11 s on 4 vCPUs (Intel Xeon).", "Together these used 13 vCPU-minutes."]}}